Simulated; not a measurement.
{"formula": "Ni2MnGa", "space_group": "Fm-3m", "property": "the elastic constants, and the bulk, shear and Young's moduli", "method": {"name": "small strains, starting from the crystal as relaxed in MS2", "program": "VASP 6.6.1", "run_in": "MS2", "as_run": ["VASP strained the relaxed crystal, in MS2."], "in_general": "The cell is strained slightly along each independent direction, its atoms are relaxed, and the elastic constants are read from the stresses, in the ground state's own method and magnetic order. The moduli are Hill's means for a dense polycrystal at 0 K. They say how a perfect crystal gives at first, and nothing of when it yields or breaks. Our DFT code, VASP or ABINIT gives the forces and stresses, and our own scripts fit the constants to them. Outside our DFT code they also relax the atoms, and they correct VASP's stress for its cutoff."}, "notes": ["VASP strained the relaxed crystal, in MS2."], "caution": "Some of these results are doubtful; see the notes after them.", "values": {"bulk_modulus_in_GPa": null, "shear_modulus_in_GPa": null, "Young's_modulus_in_GPa": null}, "structure": {"cell": {"a": 5.756}, "sites": [["Ni", "8c", 0.25, 0.25, 0.25], ["Mn", "4a", 0, 0, 0], ["Ga", "4b", 0.5, 0.5, 0.5]], "relaxed_in": "MS2", "starting_structure": "a calculated one from the Materials Project"}, "notes_on_the_results": {"notes": ["Stiffness: no reliable result. A strained cell lies 1.7 meV per atom lower than it would if its stress were linear in the strain, so the stresses give no reliable elastic constants. That can happen where a strain lets an open shell's orbitals or spins settle into another state, or where the crystal is near an instability.", "A linear fit to the stresses all the same gives, in GPa, C₁₁ = 19.9, C₁₂ = 221, C₄₄ = 130 (atoms relaxed under strains of about 2%). By those the crystal would be mechanically unstable. These numbers may be far off, and don't count as results."]}, "run_times": {"this_calculation": ["The learned potential PET-OMat, finite-difference Hessian to precondition DFT's relaxation, 3 runs (4 atoms): 1 to 11 s each on 4 vCPUs (AMD EPYC), summing to 23 s.", "VASP, MS2 relaxation in a fixed cell for the elastic constants, 2 runs (4 atoms, 18×18×18 k-mesh, spin-polarised): 30 min (3 steps) and 31 min (5 steps) on 32 vCPUs (AMD EPYC).", "VASP, MS2 relaxation in a fixed cell for the elastic constants (4 atoms, 18×18×18 k-mesh, spin-polarised, 1 step): 8.9 min on 16 vCPUs (AMD EPYC).", "Together these used 35 vCPU-hours."]}}